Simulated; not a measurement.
{"formula": "CdMn2(P2O7)2", "space_group": "P-1", "property": "effective masses", "method": {"name": "r²SCAN+U without spin–orbit coupling or phonons, as the bare bands' conductivity masses, averaged over each edge's carriers at 300 K", "program": "The DFT code and BoltzTraP2 26.3.1"}, "notes": ["A carrier's mass is the harmonic mean over directions.", "The distance to the next band is the least at one k-point, among the states within 0.1 eV of the edge.", "The moments are held in their order, which a real crystal may have lost at 300 K. Another order, even of nearly the same energy, can halve or double a heavy mass.", "Values are capped at 50 mₑ. A heavier mass is only rough, and the interpolation's noise can make it far too light.", "These masses can depend strongly on the U, and with the same U two codes differed by a quarter in one of our tests. Real carriers in such a crystal may hop as small polarons, which are left out.", "The remaining notes are on the crystal's structure and ground state.", "In our tests on oxides, the gap in r²SCAN with a U missed measured ones by 0.5 eV on average, and was about as often too wide as too narrow.", "r²SCAN+U can choose the wrong magnetic order, or give one to a crystal that really has none."], "caution": "Some of these results are doubtful; see the notes after them.", "structure": {"cell": {"a": 4.757, "b": 7.078, "c": 7.863, "alpha": 85.93, "beta": 85.97, "gamma": 70.81}, "sites": [["Cd", "1a", 0, 0, 0], ["Mn", "1b", 0, 0, 0.5], ["Mn", "1e", 0.5, 0.5, 0], ["P", "2i", 0.0336, 0.3818, 0.2434], ["P", "2i", 0.4027, 0.2044, 0.7247], ["O", "2i", 0.0875, 0.2125, 0.375], ["O", "2i", 0.1, 0.6617, 0.9166], ["O", "2i", 0.2027, 0.0737, 0.7414], ["O", "2i", 0.1989, 0.4298, 0.6747], ["O", "2i", 0.3224, 0.427, 0.2017], ["O", "2i", 0.3778, 0.832, 0.4278], ["O", "2i", 0.4612, 0.7908, 0.1057]], "relaxed_in": "r²SCAN+U (U = 1.7 eV on Mn)", "starting_structure": "a guess, made by putting other elements into another crystal's structure, and relaxing or resizing it with learned potentials"}, "values": {"electron_mass_mₑ": 2.6, "electron_masses_by_direction_mₑ": {"at 2° from [11−1]": 0.88, "at 26° from the normal to the bc plane": "over 50", "at 14° from [1−1−1]": "over 50"}, "electron_density_of_states_mass_mₑ": 8.8, "effective_density_of_conduction_states_at_300_K_per_cm3": 6.5e+20, "distance_to_the_next_conduction_band_of_its_spin_eV": 0.51, "hole_mass_mₑ": 6.8, "hole_masses_by_direction_mₑ": {"along a": 2.4, "at 10° from [1−1−1]": "over 50", "at 17° from [01−1]": "over 50"}, "hole_density_of_states_mass_mₑ": 6.6, "effective_density_of_valence_states_at_300_K_per_cm3": 4.2e+20, "distance_to_the_next_valence_band_of_its_spin_eV": 0.07}, "ground_state": {"method": "r²SCAN+U", "program": "dft", "energy_above_hull_meV_per_atom": 0, "magnetic_order": "antiferromagnetic"}, "notes_on_the_results": {"notes": ["Electrons: 0.88 mₑ at 2° from [11−1], 66 at 26° from the normal to the bc plane and 1800 at 14° from [1−1−1], with a harmonic mean of 2.62. Their density-of-states mass, with all bands and valleys, is 8.77 mₑ. At the edge's own wavevector, the next band of its spin lies 0.80 eV higher. Among the states within 0.1 eV of the edge, that vertical distance falls to about 0.51 eV.", "Holes: 2.41 mₑ along a, 53 at 10° from [1−1−1] and 250 at 17° from [01−1], with a harmonic mean of 6.84. Their density-of-states mass, with all bands and valleys, is 6.55 mₑ. At the edge's own wavevector, the next band of its spin lies 0.17 eV lower. Among the states within 0.1 eV of the edge, that vertical distance falls to about 0.07 eV.", "The gap of these bands, 1.74 eV, is well under HSE06's, 3.27, but HSE06 can overstate the gaps of such compounds, so either may be the nearer.", "The magnetic cell is twice as large as the crystal's primitive cell. That folds the bands, so the next band can be the same one, brought from another wavevector."], "on_the_method": {"known_error": "We have no test on magnets or on bands as narrow as its holes', whose masses depend strongly on the functional and the U, and whose real carriers often hop as small polarons."}}, "run_times": {"this_property": ["r²SCAN+U single point with band energies, 5 runs (42 atoms, 96 k-points, spin-polarised): from 2.0 min (bands at 55 k-points) to 4.8 min (bands at 320 k-points) on 16 vCPUs (Intel Xeon), summing to 18 min.", "BoltzTraP2, band interpolation and Boltzmann transport (42 atoms, 8 bands, 580 irreducible k-points): 5 s on 4 vCPUs (Intel Xeon).", "Together these used 4.7 vCPU-hours."]}}